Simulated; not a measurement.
{"formula": "Hf2ON2", "space_group": "I4/mmm", "property": "point defect", "of": {"defect": "interstitial H"}, "method": {"name": "HSE06 supercell at one k-point, with the atoms held where r²SCAN left them after a search in PBEsol, and corrected for its size", "program": "VASP 6.6.1, with our DFT code for the band gap and the permittivities, and pydefect 0.10.1 for the correction", "known_error": "Hydrogen's levels were 0.09 eV from measured ones on average in eight semiconductors, though in wide gaps it came out deep where a shallow state is also seen."}, "notes": ["Charges from +1 to −1 were calculated, in a supercell of 60 atoms whose images lie 10.9 Å apart. There, at one mean-value k-point, away from Γ, VASP relaxed ten defect structures with PBEsol, and then, with r²SCAN, the best at each charge that the defect held. A relaxation stops, often at its first step in the second functional, once it is predicted to gain under 4 meV more in the first or 8 meV in the second, and that gain is counted. One that runs out of steps may have up to 50 meV left. The size correction (after Kumagai and Oba) uses a static permittivity of 6.4 to 15.0 by axis.", "VASP then ran HSE06 on three of the defect's structures and on the perfect cell, with the atoms held. Those are the states that were stable in r²SCAN or might become so, and the hybrid hasn't tested any other charge. The valence-band top is the perfect cell's highest level, moved by r²SCAN's step from its k-point to the true top, and the gap of 3.0 eV is HSE06's by our DFT code. These values leave out spin–orbit coupling, which hardly changes the ground state's gap.", "Only its likeliest places were calculated, so a lower one may have been missed. Only the nearest neighbours are listed, so longer bonds may be left out.", "The remaining notes are on the crystal's structure and ground state.", "The gap in r²SCAN is typically 20 to 30% too narrow, by our tests."], "caution": "Some of these results are doubtful; see the notes after them.", "values": {"host_band_gap_eV": 3.02, "stable_charges": [1, -1], "transition_levels": [{"charges": "+1/-1", "above_valence_band_eV": 2.47, "below_conduction_band_eV": 0.55}]}, "structure": {"cell": {"a": 3.991, "c": 10.852}, "sites": [["Hf", "4e", 0, 0, 0.179], ["O", "2a", 0, 0, 0], ["N", "4d", 0, 0.5, 0.25]], "relaxed_in": "r²SCAN", "starting_structure": "a calculated one from the Open Quantum Materials Database"}, "ground_state": {"method": "r²SCAN", "program": "our DFT code", "energy_above_hull_meV_per_atom": 46, "magnetic_order": "none"}, "notes_on_the_results": {"notes": ["As the Fermi level rises through the gap, the defect's charge goes from +1 to −1. (+1/−1) lies 2.47 eV above the valence-band top and 0.55 eV below the conduction-band bottom. It takes more than one electron at once (negative U), and there the charge 0 lies 0.51 eV higher by a hydrogen-like estimate.", "Counting from the valence-band top, the study from r²SCAN's energies, in the same gap, has (+1/−1) at 2.31 eV.", "At a charge of +1, it has 1 N at 1.06 Å. At a charge of −1, it has 2 Hf at 2.11 to 2.37 Å and 2 N at 2.41 Å.", "HSE06 often makes so wide a gap too narrow, by a few tenths of an eV or, in the widest, by over 2 eV, so levels may lie further from one edge or both than is given, and one just inside the true gap may be missed.", "The remaining notes are on the crystal's structure and ground state.", "The crystal's relaxation began in space group C2/m with 5 atoms in the primitive cell, and ended within 0.03 Å of the higher symmetry of space group I4/mmm.", "The crystal lies 46 meV per atom above another structure of this formula, one from the Materials Project in space group P1."]}, "run_times": {"this_property": ["Our DFT code, r²SCAN single point, 2 runs (5 atoms): 4 s (128 k-points) and 6 s (512 k-points) on 4 vCPUs (AMD EPYC).", "Our DFT code, HSE06 single point with band energies (5 atoms, 128 k-points, bands at 5 k-points): 42 s on 16 vCPUs (AMD EPYC).", "Our DFT code, r²SCAN single point with band energies (5 atoms, 243 k-points, bands at 4 k-points): 5 s on 4 vCPUs (AMD EPYC).", "Our DFT code, r²SCAN DFPT Γ-point phonons, permittivity and Born charges with their ground state (5 atoms, 192 k-points, 768-point k-mesh for the field's response in a reduced basis, 2,160-point k-mesh for the sum of the electric susceptibility): 2.3 min on 16 vCPUs (AMD EPYC).", "pydefect, finite-size charge corrections, 13 runs: 2 to 3 s each on 4 vCPUs, summing to 27 s.", "Its runs, timed or not, include those on the perfect crystal, and the semilocal search for the defect's structures."]}}